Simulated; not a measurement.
{"formula": "OsAl2", "space_group": "I4/mmm", "property": "the cohesive energy, and the share of it that comes from correlation", "method": {"name": "AFQMC on cohesion, starting from the crystal as relaxed in r²SCAN", "program": "Our DFT code; VASP 6.6.1", "as_run": ["Our DFT code calculated the energy by auxiliary-field quantum Monte Carlo (AFQMC) for the structure that r²SCAN relaxed, in a supercell of 15 atoms at one k-point, with a basis made from PBEsol's orbitals. VASP carried it to the infinite crystal by the random-phase approximation (RPA) on Hartree–Fock orbitals."], "by_quantity": ["cohesive energy: AFQMC"], "in_general": "Auxiliary-field quantum Monte Carlo (AFQMC), without a constraint, in a supercell of up to 168 electrons, carried to the infinite crystal by Hartree–Fock and the random-phase approximation (RPA). It leaves out vibrations and spin–orbit coupling. Our DFT code does the random walk, with harder atomic datasets than a ground state's, at their own cutoff. VASP gives Hartree–Fock and the RPA. Our own scripts choose the supercells, extrapolate in the basis and the k-mesh, and add the parts.", "caveats": ["The error is judged from tests against measurements, the walk's noise and the supercell's shape."]}, "notes": ["Our DFT code calculated the energy by auxiliary-field quantum Monte Carlo (AFQMC) for the structure that r²SCAN relaxed, in a supercell of 15 atoms at one k-point, with a basis made from PBEsol's orbitals. VASP carried it to the infinite crystal by the random-phase approximation (RPA) on Hartree–Fock orbitals.", "The error is judged from tests against measurements, the walk's noise and the supercell's shape. Much of it cancels between two forms of one formula, whose corrections have differed by about 0.02 eV per atom in our runs. The walk had 228 orbitals, and was carried to a complete basis by walking with more for each electron in a cell of 3 atoms."], "caution": "Some of these results are doubtful; see the notes after them.", "values": {"cohesive_energy_by_AFQMC_in_eV_per_atom": 5.91, "correction_by_AFQMC_to_the_cohesive_energy_in_eV_per_atom": 0.18, "share_of_the_cohesive_energy_that_comes_from_correlation_in_%": 55}, "structure": {"cell": {"a": 3.157, "c": 8.31}, "sites": [["Os", "2a", 0, 0, 0], ["Al", "4e", 0, 0, 0.3387]], "relaxed_in": "r²SCAN", "starting_structure": "a calculated one from the Materials Project"}, "notes_on_the_results": {"notes": ["Cohesive energy by AFQMC: 5.91 ± 0.18 eV per atom, from free atoms that are calculated in the same way, without zero-point motion.", "r²SCAN itself gives 5.73 eV per atom, so the correction by AFQMC is 0.18 ± 0.18.", "That correction is under twice its error, so it doesn't quite settle whether the two methods disagree.", "On the same structure, Hartree–Fock gives 2.65 eV per atom, and with the RPA's correlation on its orbitals it gives 5.28. The walk adds 0.63 to that. So correlation gives 55 ± 1% of the cohesive energy.", "All of these leave out spin–orbit coupling, which lowers a free atom of Os. That would make a measured cohesive energy lower by up to about 0.11 eV per atom, which the error doesn't include."], "on_the_method": {"uncertainty_of_the_calculation": {"cohesive energy": "0.18 eV per atom"}}}, "run_times": {"this_calculation": ["Our DFT code, PBEsol ground state (3 atoms, 75 k-points): 2 s on 4 vCPUs (Intel Xeon).", "Our DFT code, free-projection AFQMC energy with its PBEsol orbitals (15 atoms, 1 k-point, 70 correlated electrons, 228 orbitals, statistical error of 1.0 meV per atom): 34 min on 32 vCPUs (Intel Xeon).", "Our DFT code, free-projection AFQMC energy with its PBEsol orbitals, 3 runs (3 atoms, 1 k-point, 14 correlated electrons): from 14 s (46 orbitals, statistical error of 1.5 meV per atom) to 4.9 min (161 orbitals, statistical error of 2.1 meV per atom) on 16 vCPUs, summing to 6.4 min."]}}